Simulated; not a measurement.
{"formula": "Ti3Zn2Al2", "space_group": "Immm", "property": "electric field gradients and quadrupole couplings", "method": {"name": "r²SCAN", "program": "dft", "known_error": "In our tests on 74 crystals, none a known magnet or with a U, 83 quadrupole couplings lay typically 10% from the measured ones, but small ones can be far off, and in four salts with nearly degenerate d orbitals Fe's Mössbauer splittings were mostly 1.6 to 3 times too large."}, "notes": ["The gradients are for atoms at rest. Vzz is the tensor's principal value of largest size. A coupling is the size of eQVzz/h, for the isotope's tabulated quadrupole moment Q (Stone, IAEA, INDC(NDS)-0833, 2021). A site's number counts its element's sites in the structure's order.", "The gradients are those of the magnetic state, whose order, uneven filling of the orbitals or slight distortion can give a site a gradient or an asymmetry that the structure's symmetry forbids. Where it makes a site's atoms differ, the largest is given. An NQR line leaves out the hyperfine field of that order, which would split it."], "caution": "Some of these results are doubtful; see the notes after them.", "structure": {"cell": {"a": 2.969, "b": 4.165, "c": 17.877}, "sites": [["Ti", "2a", 0, 0, 0], ["Ti", "4j", 0.5, 0, 0.2945], ["Zn", "4i", 0, 0, 0.4328], ["Al", "4j", 0.5, 0, 0.1416]], "relaxed_in": "r²SCAN", "starting_structure": "a calculated one from the Alexandria database"}, "values": {"sites": {"Ti1": {"Vzz_1e21_V_per_m2": -6.37, "asymmetry": 0.01, "isotope": "49Ti", "quadrupole_coupling_size_MHz": 38.0, "highest_NQR_line_MHz": 8.15}, "Ti2": {"Vzz_1e21_V_per_m2": -4.08, "asymmetry": 0.24, "isotope": "49Ti", "quadrupole_coupling_size_MHz": 24.4, "highest_NQR_line_MHz": 5.19}, "Zn": {"Vzz_1e21_V_per_m2": 4.02, "asymmetry": 0.17, "isotope": "67Zn", "quadrupole_coupling_size_MHz": 11.9, "highest_NQR_line_MHz": 3.53}, "Al": {"Vzz_1e21_V_per_m2": 2.37, "asymmetry": 0.18, "Vzz_axis": "at 87° to its shortest bond (to Zn)", "isotope": "27Al", "quadrupole_coupling_size_MHz": 8.39, "highest_NQR_line_MHz": 2.5}}}, "ground_state": {"method": "r²SCAN", "program": "dft", "energy_above_hull_meV_per_atom": 46, "magnetic_order": "antiferromagnetic"}, "notes_on_the_results": {"notes": ["By Löwdin's projections, Al's p orbital along the axis of Vzz holds 0.81 electrons, and the two across it 1.04 each on average. These counts move charge from anions to cations, so they compare only between sites with like neighbours, and to about 0.03 electron. In our tests such counts followed large changes of a gradient, but not always those of about 10%.", "At Ti1, Ti2 and Zn, a coarser mesh of k-points may change the gradient by up to a quarter, or by 0.04 × 10²¹ V/m² where it is small.", "The remaining notes are on the crystal's structure and ground state.", "Another structure of this formula, one from Alexandria in space group Cmmm, lies 33 meV per atom below the crystal.", "Only some starts reach its moments, and DFT often gives such a metal moments that the real one lacks, so this one's may not be real.", "In its magnetic order, a distortion strains the crystal by up to 1.3% and shifts atoms by up to 0.08 Å, which is averaged out in the structure that is given."]}, "run_times": {"this_property": ["r²SCAN single point with electric field gradients, 2 runs (14 atoms, spin-polarised): 93 s (450 k-points) and 3.0 min (972 k-points) on 16 vCPUs (Intel Xeon).", "r²SCAN single point (14 atoms, 480 k-points, spin-polarised): 2.1 min on 16 vCPUs (Intel Xeon).", "Together these used 1.8 vCPU-hours."]}}